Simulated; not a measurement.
{"formula": "LiPbMgCl5", "space_group": "C2/c", "property": "orbital make-up of the electronic states", "method": {"name": "r²SCAN+rVV10, with Löwdin's projections of the states", "program": "our DFT code", "known_error": "In our tests on 61 crystals, our DFT code and VASP agreed within 0.05 eV on a centre and 1 point on a share nine times in ten, but another choice of orbitals often changes a share by 10 to 60% of itself, and typically moves a centre by 0.1 eV, or by 0.3 for an early metal's d and 0.7 for a metal's p."}, "notes": ["Our DFT code projects the states on free atoms' orbitals, made orthogonal by Löwdin's method, and our own script averages over energy, so counts and shares are approximate.", "A shell's centre is the mean energy of the middle 80% of its filled states, over all its element's atoms, and its marks are the means around their 10% and 90% points. Its count includes its share of the bonds, so a formally empty shell has one too.", "Energies are from the valence-band top, and states are counted down to −17 eV. A shell may have gaps between its marks, so its centre is a mean and needn't be a level. Weight in a distant band can pull a mark far out, and the centre too.", "The shares of the highest filled and the lowest empty state are means over any states that are degenerate with them. Those within 0.3 eV can differ, since a flatter band nearby can outweigh that state.", "The rest of the states lies in shells that aren't named, such as most elements' outer s, or in no orbital, as between the atoms. Most metals' empty p shells aren't projected on, so their neighbours' counts and shares take in part of that weight.", "These states are calculated without spin–orbit coupling, which would split Pb 6p.", "The remaining notes are on the crystal's structure and ground state.", "Without spin–orbit coupling, the gap in r²SCAN+rVV10 of a halide of Tl or Pb is typically about 10% too narrow.", "With spin–orbit coupling a gap in r²SCAN+rVV10 is usually too narrow, so it needn't be nearer the real one than the gap without."], "structure": {"cell": {"a": 8.046, "b": 11.19, "c": 8.887, "beta": 110.38}, "sites": [["Li", "4e", 0, 0.3195, 0.25], ["Pb", "4e", 0, 0.6454, 0.25], ["Mg", "4a", 0, 0, 0], ["Cl", "4e", 0, 0.9098, 0.25], ["Cl", "8f", 0.1239, 0.1973, 0.1153], ["Cl", "8f", 0.1807, 0.4395, 0.4548]], "relaxed_in": "r²SCAN+rVV10", "starting_structure": "a calculated one from the Alexandria database"}, "values": {"filled_shells": {"Pb 6s": {"electrons_per_atom": 2.0, "centre_eV": -5.87, "lower_mark_eV": -6.6, "upper_mark_eV": -0.6}, "Pb 6p": {"electrons_per_atom": 1.1, "centre_eV": null, "lower_mark_eV": null, "upper_mark_eV": -1.2}, "Cl 3p": {"electrons_per_atom": 5.7, "centre_eV": -1.41, "lower_mark_eV": -2.9, "upper_mark_eV": -0.3}}, "shares_within_0.3_eV_of_the_valence_band_top_percent": {"Cl 3p": 92, "Pb 6s": 6, "the rest": 1}, "shares_within_0.3_eV_of_the_conduction_band_bottom_percent": {"Pb 6p": 85, "Cl 3p": 8, "the rest": 7}, "shares_of_the_highest_filled_state_percent": {"Cl 3p": 83, "Pb 6s": 16, "the rest": 1}, "shares_of_the_lowest_empty_state_percent": {"Pb 6p": 88, "Cl 3p": 7, "the rest": 5}}, "ground_state": {"method": "r²SCAN+rVV10", "program": "our DFT code", "energy_above_hull_meV_per_atom": 60, "magnetic_order": "none"}, "notes_on_the_results": {"notes": ["Part of Pb 6p lies far down, among the s bands, which pull its lower mark down to −13.7 eV, and can pull its centre too, which comes out at −3.76 eV, so neither is given as a value."]}, "run_times": {"this_property": ["Our DFT code, r²SCAN+rVV10 single point with density of states (16 atoms, 48 k-points, 567-point k-mesh for the density of states): 49 s on 16 vCPUs (Intel Xeon)."]}}